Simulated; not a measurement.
{"material": "amorphous SiO₂/largely crystalline HfO₂ with an oxide layer of 75% Nb and 25% Ca", "family": "dipole layers between amorphous silica and largely crystalline hafnia", "design": {"dopant": "Ca", "codopant": "Nb", "share": 75}, "added_cations_1e14_per_cm2": {"Ca": 1.81, "Nb": 5.44}, "method": "Learned potentials made this structure. NEP89 quenched the two films, and PET-MAD relaxed them, and then, with every mass set to 25 u, melted the middle of the stack at 5000 K, held it at 3200 K for 4.5 ps, cooled it to 1400 K in 9 ps and then to 100 K, and relaxed it. r²SCAN at 500 eV (PAW, Γ point, dipole correction) then relaxed it for up to 12 steps, towards 0.12 eV/Å. Atoms tagged 0 stayed where the potentials put them, and those tagged 2 moved as one body. The undoped stacks' and crystalline oxides' values were calculated beforehand in the DFT code, with the same PAW files. A threshold shift is the vacuum step of a blank, which is the same stack with a layer of HfO₂, less this stack's.", "check_against_measurements": "This method missed its check: for six elements, differences between mean shifts were 0.32 V off, where 0.25 was allowed and predicting no change gives 0.44. That supports a large change's direction, and not its size. The other quantities are unchecked. No measured shift was compared for Ca. No measured shift was compared for Nb.", "limits": "There is no silicon channel, gate metal or fixed charge, and the layer was put at the interface by hand. The potentials have no explicit long-range electrostatics. PET-MAD's energies favour large dipoles more than r²SCAN's do, so it probably exaggerates differences between layers. The slab's free faces can set its gap. The melt's height is fixed by an assumed volume for each oxide, which the added thickness mostly repeats.", "note": "This is one small glass. Its step scatters from glass to glass by 0.6 to 1.2 V, depending on the layer, so only the mean of many is a prediction. A state's shares are as the DFT code divides it among the atoms, and another division would give other shares.", "zero_of_the_shifts": "The blank only adds HfO₂ to HfO₂, which should shift nothing, yet its vacuum step lies 0.26 ± 0.05 V from that of the stack with no layer, for an unknown cause. So the zero of these shifts is unsure by about that much, and those from the blank were mostly more negative than the measured ones.", "threshold_shift_of_all_cells_V": {"mean": -0.289, "standard_error": 0.073, "cells": 126, "mean_from_the_stack_with_no_layer": -0.029}, "r2SCAN": {"vacuum_step_hafnia_less_silica_eV": -1.376, "slab_gap_eV": 3.194, "highest_filled_state_shares": {"O": 0.95, "Si": 0.02, "Hf": 0.01, "Ca": 0.01, "Nb": 0.02}, "lowest_empty_state_shares": {"O": 0.31, "Si": 0.01, "Hf": 0.01, "Ca": 0.0, "Nb": 0.66}, "threshold_shift_V": -0.041, "largest_force_left_eV_per_angstrom": 0.159, "dopants": {"Ca": {"effective_coordination_number": 5.07, "oxygen_bond_angstrom": 2.339, "share_of_its_oxygens_on_Si": 0.45, "share_of_its_oxygens_on_Hf": 0.55}, "Nb": {"effective_coordination_number": 4.4, "oxygen_bond_angstrom": 1.915, "share_of_its_oxygens_on_Si": 0.2, "share_of_its_oxygens_on_Hf": 0.64}}, "Si_O_Si_bridges": 45, "oxygens_on_one_Si": 7, "O_O_bonds": 0}, "structure_from_the_learned_potentials": {"cell_angstrom": [10.5, 10.5, 30.0], "elements": "O O O O O O Si O O O O O Si Si O O Si O O Si O O Si Si O O O Si O Si Si O O O O O Si O O O Si O O Si Si Si O Si Si Si Si Si O O Si Si O O O O O Si O O Si O O O O O O O Hf O Hf Hf O Hf Hf Hf O Hf O O O O O O O Hf Hf O Hf Hf O O O O Hf O O O Hf O O O O Hf O O O O O Hf O O O Hf Hf Hf O Hf O O O Hf Hf O O O O O O O O O O Hf Hf O O O Hf O O O O Ca Nb O O O O O O Nb O O Nb O O O Nb Ca O Nb O O Nb", "tags": "1101110100001111010000111111010101100110101000101111100111111001100000012111212122221221212121112122112121121112211121111222212211221222212111221111111111111111111111111", "positions_angstrom": [[9.231, 3.016, 11.934], [2.716, 10.389, 10.889], [5.738, 10.232, 6.535], [6.106, 7.821, 13.328], [3.399, 4.124, 12.904], [4.718, 1.544, 10.573], [6.43, 6.566, 7.764], [1.564, 8.744, 12.131], [1.25, 0.537, 7.648], [0.655, 1.933, 5.528], [3.642, 8.702, 6.973], [6.142, 5.999, 9.285], [3.114, 2.597, 13.329], [5.174, 6.909, 10.253], [10.076, 1.309, 9.326], [6.727, 2.413, 11.932], [0.728, 7.141, 8.164], [2.305, 2.027, 9.556], [9.621, 7.134, 5.618], [8.644, 1.46, 8.503], [10.139, 5.967, 7.922], [3.02, 0.403, 5.855], [4.173, 5.558, 12.956], [6.805, 6.499, 13.925], [8.177, 9.111, 12.477], [8.314, 0.63, 11.082], [2.135, 1.794, 12.374], [9.559, 3.304, 13.526], [0.461, 9.756, 5.423], [6.589, 8.867, 12.193], [0.999, 1.764, 8.685], [4.524, 6.036, 11.441], [2.16, 6.698, 7.512], [1.103, 7.306, 9.734], [4.715, 1.994, 13.233], [4.944, 6.432, 7.049], [1.363, 0.512, 6.032], [7.886, 2.537, 9.504], [10.45, 6.997, 14.72], [7.773, 0.113, 8.276], [3.43, 0.886, 9.837], [8.379, 9.39, 6.106], [10.493, 6.762, 12.041], [7.14, 9.61, 7.163], [4.124, 10.233, 6.913], [3.674, 7.267, 7.684], [10.175, 2.207, 14.448], [10.28, 2.947, 6.513], [0.579, 7.95, 11.109], [9.302, 10.01, 11.671], [1.77, 0.073, 12.317], [8.13, 2.228, 11.082], [10.404, 4.687, 13.552], [0.056, 8.493, 7.569], [9.87, 8.713, 6.116], [5.498, 1.322, 11.94], [7.035, 9.946, 18.876], [8.098, 3.767, 14.208], [5.781, 5.195, 13.534], [9.897, 8.952, 10.606], [8.258, 6.276, 13.274], [9.252, 5.818, 6.566], [8.962, 2.128, 7.051], [6.083, 8.157, 10.814], [9.878, 6.201, 13.409], [9.746, 4.379, 5.922], [3.961, 7.389, 9.279], [6.796, 8.162, 7.827], [7.65, 5.815, 6.971], [4.055, 0.388, 8.406], [0.745, 3.134, 7.828], [2.37, 10.365, 13.89], [5.182, 6.642, 23.047], [8.73, 6.931, 20.903], [5.185, 0.502, 19.151], [8.676, 5.674, 19.246], [5.181, 2.758, 24.52], [6.992, 8.464, 20.444], [3.431, 4.054, 24.15], [1.706, 0.428, 19.151], [1.682, 2.759, 24.523], [6.933, 9.306, 24.148], [10.432, 0.276, 22.762], [6.931, 2.805, 22.566], [1.764, 9.475, 20.639], [5.184, 8.011, 24.518], [5.181, 10.451, 24.572], [0.072, 1.817, 18.843], [3.43, 2.804, 22.566], [1.589, 5.589, 19.235], [3.432, 9.305, 24.148], [8.712, 9.481, 20.697], [6.929, 4.055, 24.15], [10.388, 3.066, 20.466], [5.167, 1.62, 20.914], [1.652, 1.619, 20.887], [3.432, 0.277, 22.759], [1.866, 0.631, 16.91], [8.68, 6.641, 23.048], [10.435, 8.055, 22.562], [10.46, 9.826, 18.955], [8.591, 4.154, 20.685], [10.432, 9.302, 24.149], [4.876, 6.136, 17.412], [3.433, 5.527, 22.761], [6.707, 1.9, 18.869], [8.698, 1.655, 20.819], [1.681, 6.641, 23.046], [1.654, 4.15, 20.712], [1.679, 8.05, 16.669], [6.949, 1.374, 14.577], [8.682, 8.01, 24.519], [8.681, 10.452, 24.577], [6.838, 3.115, 20.442], [3.408, 4.497, 18.954], [5.176, 9.471, 20.588], [10.433, 2.802, 22.568], [8.779, 0.479, 19.152], [10.462, 8.371, 20.46], [3.384, 3.022, 20.478], [6.774, 4.749, 19.012], [5.183, 1.392, 23.048], [3.433, 8.054, 22.564], [1.681, 5.2, 24.573], [5.181, 5.201, 24.575], [3.84, 7.968, 17.224], [1.682, 1.391, 23.05], [8.683, 2.76, 24.523], [7.281, 7.262, 18.852], [5.093, 4.151, 20.721], [8.678, 5.201, 24.576], [6.93, 5.527, 22.761], [1.638, 6.909, 20.929], [6.935, 8.056, 22.563], [1.681, 8.009, 24.517], [6.934, 0.279, 22.76], [1.683, 10.45, 24.576], [3.426, 8.346, 20.478], [10.431, 4.055, 24.152], [7.226, 9.429, 15.666], [5.197, 6.887, 20.695], [10.344, 4.488, 19.012], [8.684, 1.392, 23.051], [10.429, 5.527, 22.762], [4.978, 0.774, 16.72], [1.154, 5.531, 17.148], [9.173, 8.485, 16.913], [0.071, 2.192, 16.533], [0.113, 7.006, 16.721], [3.471, 9.561, 18.653], [3.487, 6.556, 13.925], [5.698, 8.517, 17.345], [0.012, 7.06, 18.908], [6.881, 6.622, 15.502], [2.92, 2.305, 14.916], [7.462, 7.733, 16.931], [0.091, 0.23, 12.337], [8.782, 6.054, 17.189], [5.025, 5.575, 19.158], [3.195, 7.02, 18.977], [3.73, 9.196, 15.601], [3.43, 1.65, 18.994], [3.204, 0.495, 15.672], [2.072, 8.107, 14.268], [8.544, 1.048, 17.092], [6.34, 3.206, 14.285], [5.818, 10.297, 12.289], [5.83, 3.497, 15.884], [6.922, 0.578, 16.242]]}, "structure_after_r2SCAN": {"cell_angstrom": [10.5, 10.5, 30.0], "elements": "O O O O O O Si O O O O O Si Si O O Si O O Si O O Si Si O O O Si O Si Si O O O O O Si O O O Si O O Si Si Si O Si Si Si Si Si O O Si Si O O O O O Si O O Si O O O O O O O Hf O Hf Hf O Hf Hf Hf O Hf O O O O O O O Hf Hf O Hf Hf O O O O Hf O O O Hf O O O O Hf O O O O O Hf O O O Hf Hf Hf O Hf O O O Hf Hf O O O O O O O O O O Hf Hf O O O Hf O O O O Ca Nb O O O O O O Nb O O Nb O O O Nb Ca O Nb O O Nb", "tags": "1101110100001111010000111111010101100110101000101111100111111001100000012111212122221221212121112122112121121112211121111222212211221222212111221111111111111111111111111", "positions_angstrom": [[9.174, 2.806, 11.978], [2.596, 10.267, 10.78], [5.738, 10.232, 6.535], [6.051, 7.657, 13.36], [3.31, 3.941, 12.958], [4.65, 1.402, 10.64], [6.43, 6.566, 7.764], [1.487, 8.598, 12.063], [1.25, 0.537, 7.648], [0.655, 1.933, 5.528], [3.642, 8.702, 6.973], [6.142, 5.999, 9.285], [3.023, 2.402, 13.398], [5.12, 6.827, 10.277], [10.075, 1.305, 9.32], [6.673, 2.24, 11.968], [0.728, 7.141, 8.164], [2.302, 2.009, 9.564], [9.621, 7.134, 5.618], [8.644, 1.46, 8.503], [10.139, 5.967, 7.922], [3.02, 0.403, 5.855], [4.097, 5.373, 12.974], [6.744, 6.281, 13.826], [8.11, 9.009, 12.53], [8.256, 0.478, 11.032], [2.1, 1.61, 12.371], [9.48, 3.115, 13.568], [0.461, 9.756, 5.423], [6.525, 8.739, 12.253], [0.999, 1.764, 8.685], [4.425, 5.937, 11.458], [2.16, 6.698, 7.512], [1.095, 7.242, 9.722], [4.657, 1.851, 13.289], [4.944, 6.432, 7.049], [1.363, 0.512, 6.032], [7.857, 2.478, 9.539], [10.234, 6.768, 14.628], [7.773, 0.113, 8.276], [3.377, 0.817, 9.83], [8.379, 9.39, 6.106], [10.451, 6.58, 11.977], [7.14, 9.61, 7.163], [4.124, 10.233, 6.913], [3.674, 7.267, 7.684], [10.105, 2.032, 14.494], [10.28, 2.947, 6.513], [0.484, 7.814, 11.077], [9.227, 9.87, 11.672], [1.72, -0.099, 12.249], [8.067, 2.076, 11.1], [10.321, 4.495, 13.487], [0.056, 8.493, 7.569], [9.87, 8.713, 6.116], [5.431, 1.175, 11.997], [7.158, 9.044, 18.721], [8.024, 3.609, 14.237], [5.703, 4.995, 13.492], [9.771, 8.787, 10.602], [8.139, 6.051, 13.059], [9.252, 5.818, 6.566], [8.962, 2.128, 7.051], [6.024, 8.057, 10.866], [9.75, 5.981, 13.285], [9.746, 4.379, 5.922], [3.961, 7.389, 9.279], [6.796, 8.162, 7.827], [7.65, 5.815, 6.971], [4.055, 0.388, 8.406], [0.745, 3.134, 7.828], [2.402, 10.094, 13.755], [5.204, 5.605, 22.765], [8.705, 5.939, 20.62], [5.143, -0.601, 18.786], [8.651, 4.762, 18.925], [5.203, 1.721, 24.238], [7.081, 7.567, 20.261], [3.454, 3.017, 23.868], [1.782, -0.461, 18.98], [1.704, 1.722, 24.24], [6.955, 8.268, 23.866], [10.454, -0.762, 22.48], [6.954, 1.767, 22.284], [1.814, 8.517, 20.528], [5.206, 6.973, 24.236], [5.204, 9.414, 24.29], [0.152, 0.873, 18.663], [3.452, 1.766, 22.283], [1.61, 4.674, 18.904], [3.454, 8.268, 23.866], [8.849, 8.5, 20.453], [6.952, 3.017, 23.868], [10.368, 2.135, 20.197], [5.319, 0.573, 20.607], [1.701, 0.687, 20.677], [3.454, -0.761, 22.476], [1.828, 0.085, 16.777], [8.702, 5.604, 22.766], [10.457, 7.018, 22.28], [10.668, 8.839, 18.739], [8.574, 3.182, 20.338], [10.454, 8.265, 23.867], [4.935, 5.525, 17.172], [3.455, 4.49, 22.479], [6.498, 0.986, 18.321], [8.679, 0.657, 20.44], [1.703, 5.603, 22.764], [1.66, 3.2, 20.34], [1.565, 7.362, 16.559], [6.951, 1.189, 14.621], [8.704, 6.972, 24.237], [8.703, 9.414, 24.295], [6.842, 2.053, 20.077], [3.472, 3.639, 18.648], [5.186, 8.429, 20.292], [10.455, 1.765, 22.286], [9.011, -0.565, 18.784], [10.567, 7.415, 20.243], [3.439, 2.126, 20.217], [6.801, 3.773, 18.638], [5.205, 0.354, 22.765], [3.455, 7.017, 22.281], [1.704, 4.163, 24.291], [5.203, 4.163, 24.293], [3.68, 7.225, 16.894], [1.704, 0.354, 22.768], [8.705, 1.723, 24.241], [7.115, 6.358, 18.654], [5.177, 3.154, 20.41], [8.7, 4.163, 24.294], [6.952, 4.49, 22.478], [1.669, 5.891, 20.653], [6.957, 7.018, 22.28], [1.703, 6.972, 24.235], [6.956, -0.758, 22.478], [1.705, 9.413, 24.293], [3.419, 7.353, 20.205], [10.453, 3.017, 23.87], [7.101, 9.143, 15.836], [5.09, 5.833, 20.406], [10.331, 3.52, 18.618], [8.706, 0.355, 22.769], [10.452, 4.49, 22.48], [4.87, 0.259, 16.491], [1.079, 4.76, 16.764], [9.023, 7.949, 17.089], [0.205, 1.946, 16.554], [0.009, 6.251, 16.556], [3.333, 8.704, 18.458], [3.444, 6.332, 14.03], [5.438, 8.08, 17.385], [0.006, 6.116, 18.687], [6.909, 6.367, 15.406], [2.789, 2.002, 14.948], [7.282, 7.388, 16.945], [0.035, 0.07, 12.318], [8.796, 5.372, 16.936], [5.111, 4.687, 18.802], [3.04, 6.188, 18.602], [3.53, 8.72, 15.523], [3.497, 0.742, 18.808], [3.178, 0.078, 15.562], [1.877, 7.854, 14.179], [8.666, 0.544, 17.023], [6.28, 2.983, 14.33], [5.733, 10.154, 12.378], [5.724, 3.225, 15.923], [6.921, 0.369, 16.3]]}, "run_times": ["melt and quench of 2 cells with the learned potential PET-MAD, 64 runs (169 atoms): 3,051 to 6,367 s each on 4 vCPUs (AMD EPYC).", "r²SCAN relaxation, 128 runs (169 atoms): 98 to 828 s each on 16 vCPUs (AMD EPYC, Intel Xeon).", "HSE06 single point, 3 runs (169 atoms): 492 to 898 s each on 16 vCPUs (AMD EPYC, Intel Xeon)."]}